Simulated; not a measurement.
{"formula": "CrZrF6", "space_group": "I4/mmm", "property": "vacancy", "of": {"defect": "Zr vacancy", "charge": 0}, "method": {"name": "r²SCAN+U (U = 1 eV on Cr) supercell, relaxed in a fixed cell", "program": "dft", "known_error": ""}, "notes": ["It is in an antiferromagnetic supercell of 64 atoms that repeats every 11.4 Å.", "In the compound the chemical potential of Zr is at most its element's, and wherever it is lower, the vacancy costs less by as much.", "Only the neutral defect was calculated, though in a crystal with a gap a charged one may cost less.", "The remaining notes are on the crystal's structure and ground state.", "In our tests on five chlorides and bromides, the gap in r²SCAN with a U was up to 1.5 eV too narrow. We have tested no fluoride, whose gap may be several eV too narrow.", "r²SCAN+U can choose the wrong magnetic order, or give one to a crystal that really has none.", "With a U, an order of the d orbitals can distort a crystal far more than it really does."], "caution": "The crystal's structure or ground state is in some doubt; see the notes after the results.", "structure": {"cell": {"a": 5.701, "c": 8.592}, "sites": [["Cr", "2a", 0, 0, 0], ["Zr", "2b", 0, 0, 0.5], ["F", "4e", 0, 0, 0.2689], ["F", "8h", 0.2484, 0.2484, 0]], "relaxed_in": "r²SCAN+U (U = 1 eV on Cr)", "starting_structure": "a calculated one from the Materials Project"}, "values": {"formation_energy_with_its_atom_put_in_its_element_eV": 9.75, "element_as": "ω-Zr (space group P6/mmm, not its usual form)", "change_of_net_moment_muB": 1.9}, "ground_state": {"method": "r²SCAN+U", "program": "dft", "energy_above_hull_meV_per_atom": 37, "magnetic_order": "antiferromagnetic"}, "notes_on_the_results": {"notes": ["Relaxing moves the nearest atoms: 6 F by 0.18 to 0.77 Å outwards. The distances that shorten by 0.4 Å or more, to under 3.6 Å, are 2 Cr–F from 2.31 to 1.74 Å and 4 F–F from 4.03 to 3.55 Å.", "The crystal's gap in r²SCAN+U is 1.77 eV, and the vacancy leaves 4.0 electrons in it, about 0.5 eV above the valence band (from 0.3 to 0.8 eV in this cell), and 2.0 empty states in it, about 0.8 eV above the valence band (from 0.5 to 1.1 eV in this cell), and 2.0 empty states in it, about 1.3 eV above the valence band. Further filled levels lie up to about 0.1 eV above the valence band.", "If Zr's charge in the crystal is +4, as was assumed, its vacancy leaves four holes. A U can hold them on single atoms, so relaxations were started with them on chosen atoms, and with none chosen. In the lowest, they go partly to 2 Cr at 4.0 Å and 2 Cr at 4.3 Å from the empty site. The moment within those atoms' spheres is 2.2 μB, against 3.2 in the crystal. Of the four starts, one ended in that state. The start on 2 Cr at 4.0 Å and 2 Cr at 4.3 Å ended with them partly on 3 Cr at 4.0 Å and 2 Cr at 4.3 Å, 0.23 eV higher. The start on 2 Cr at 4.0 Å and 2 Cr at 7.1 Å ended with them partly on 3 Cr at 4.0 Å and 2 Cr at 4.3 Å, 0.23 eV higher. The start with none chosen ended with them partly on 3 Cr at 4.0 Å and 2 Cr at 4.3 Å, 0.23 eV higher. No start put a lone hole on a single anion. Other placements may be lower.", "A learned potential (PET-OMat) finds the crystal itself ready to distort, which may be its own error, so DFT started from the undistorted crystal. There was no general search for other minima, and one may be lower. Five further starting structures for DFT had a new bond or two between the vacancy's anions, or one anion moved into the empty site. One of the first kind gave the lowest form, though those anions moved apart again. Also relaxed: the same site from the undistorted crystal, 0.44 eV higher (its largest move is F's 0.73 Å, its shortest new contact is Cr–F at 1.74 Å and its highest filled level lies about 0.5 eV above the valence band).", "The remaining notes are on the crystal's structure and ground state.", "The crystal's relaxation began in space group Fm-3m with 8 atoms in the primitive cell, and didn't keep that symmetry.", "The lowest calculated mixture of competing phases rests on the fitted energy of Cr, with which that metal's compounds are usually off by 0.1 eV for each of its atoms, and seldom by over 0.3. Alloys and other metal-rich compounds of Cr are left out in r²SCAN+U, and one of them might lower the mixture."]}, "run_times": {"this_property": ["The learned potential PET-OMat, relaxations of a supercell with a vacancy (63 atoms, 1 defect position): 1.9 min on 16 vCPUs (Intel Xeon).", "r²SCAN+U relaxation in a fixed cell, 21 runs (2×2×2 k-mesh, spin-polarised): from 71 s (63 atoms, 15 steps) to 8.7 min (63 atoms, 37 steps) on 16 vCPUs (AMD EPYC), summing to 79 min.", "r²SCAN+U single point, 2 runs (16 atoms, spin-polarised): 15 s (32 k-points) and 20 s (64 k-points) on 4 vCPUs (AMD EPYC).", "r²SCAN+U single point, 2 runs (16 k-points, spin-polarised): 71 s (63 atoms) and 80 s (64 atoms) on 16 vCPUs (AMD EPYC).", "Together these used 22 vCPU-hours.", "Its runs, timed or not, include those on the perfect crystal, but not any shared ones behind its element's energy."]}}